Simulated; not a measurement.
{"formula": "LaMg", "space_group": "Pm-3m", "property": "relaxed structure and ground state", "method": {"name": "PBEsol", "program": "VASP 6.6.1", "in_general": "The crystal is relaxed with density functional theory in VASP, a plane-wave PAW code, using PBEsol, a GGA functional, with spin. DFT starts from a learned potential's guess (PET-MAD or PET-OMat) where that lies near the starting structure, and from the starting structure too where the guess goes far. A few collinear magnetic orders are tried wherever a moment survives, and the relaxation keeps the starting symmetry unless such an order lowers it. All this is at 0 K, for perfectly ordered crystals, without zero-point energy, spin–orbit coupling, a Hubbard U or long-range dispersion forces. VASP gives the energies, forces and stresses, and our own optimiser moves the atoms and the cell, with the stress corrected for the finite cutoff."}, "structure": {"cell": {"a": 3.91}, "sites": [["La", "1a", 0, 0, 0], ["Mg", "1b", 0.5, 0.5, 0.5]], "relaxed_in": "PBEsol", "starting_structure": "a measured one from the Crystallography Open Database", "before_relaxation": {"space_group": "Pm-3m", "cell": {"a": 3.97}, "sites": [["La", "1a", 0, 0, 0], ["Mg", "1b", 0.5, 0.5, 0.5]]}}, "values": {"volume_Å3_per_atom": 29.88, "density_g_per_cm3": 4.53, "formation_energy_eV_per_atom": -0.092, "band_gap_eV": 0.0, "magnetic_order": "none"}, "measured": ["Measured at an unlisted temperature: a = 3.970 Å (Iandelli and Palenzona, Journal of the Less-Common Metals 9, 1, 1965; COD 1523871). The relaxed volume is 4.5% smaller."], "notes_on_the_results": {"notes": ["Relaxed LaMg: space group Pm-3m, 2 atoms in the primitive cell, 29.88 Å³ per atom, 4.53 g/cm³", "Neighbours: La has 8 Mg at 3.39 Å and 6 La at 3.91 Å. Mg has 8 La at 3.39 Å [cube]. The shortest Mg–Mg distance is 3.91 Å.", "Formation energy: −0.092 eV per atom, from double hcp La (space group P6_3/mmc) and hcp Mg (space group P6_3/mmc).", "Magnetism: no moments. No lower state came from starting with parallel spins.", "Band gap (PBEsol): none, so it is a metal. The density of states at the Fermi level, averaged over about 0.1 eV, is 1.04 per eV per atom."]}, "run_times": {"this_calculation": ["VASP, PBEsol single point, 3 runs (2 atoms, light settings): from 7 s (686 k-points) to 9 s (686 k-points, spin-polarised) on 16 vCPUs, summing to 24 s.", "The learned potential PET-OMat, finite-difference Hessian to precondition DFT's relaxation, 2 runs (2 atoms): 13 to 18 s each on 4 vCPUs (AMD EPYC).", "VASP, PBEsol relaxation, 2 runs (2 atoms): 20 s (686 k-points, 4 steps) and 22 s (2,048 k-points, 3 steps) on 16 vCPUs (AMD EPYC).", "VASP, PBEsol single point with band energies (2 atoms, 686 k-points, bands at 85 k-points): 13 s on 16 vCPUs (AMD EPYC).", "Together these used 23 vCPU-minutes."]}}